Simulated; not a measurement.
{"material": "amorphous Al₀.₆Lu₀.₄O₁.₅ on GaSb", "family": "amorphous insulators on silicon, germanium and other cubic channels", "design": {"channel": "GaSb", "host": "Al", "guest": "Lu", "share": 0.4, "nitrogen": 0}, "what": "one cell of amorphous Al₀.₆Lu₀.₄O₁.₅", "formula": "Al28Lu18O69", "method": "Quenched from the melt with the learned potential PET-MAD, which also gave the vibrations, and relaxed with its cell in r²SCAN (our DFT code). The gap with vibrations is from one snapshot, so its difference from the gap at rest is noisy. A gap is at Γ. It passes over one filled level for every 20 anions, and up to as many empty ones that are spread over fewer than ten atoms. The optical permittivity is from r²SCAN in VASP.", "check_against_measurements": {"summary": "This method failed its check, against internal photoemission from one group on 12 channels and photoemission from seven groups on silicon. Between channels, a change in the insulator's conduction edge over the channel's valence edge was 0.68 eV off (root mean square), where 0.5 was allowed and predicting no change gives 0.70. A change of insulator was 0.69 eV off for electrons, against 0.64, and 0.87 for holes, against 0.92. Without silica, both were about twice as far off as predicting no change. Against internal photoemission, the conduction edges of insulators other than silica lay 0.5 eV too low on silicon, on average, and 0.5 eV too high on germanium. Barriers for holes were 0.7 eV too high on average, and Al₂O₃'s and HfO₂'s on silicon 0.9 to 2.3 eV too high. Nine of the alloy channels weren't compared, SiGe among them. The channel's gap, which the barrier for electrons subtracts, is unchecked, as are the density, the permittivity and the bonds.", "properties": {}}, "caveats": ["By our own rule, a cell is partly crystallised if its cations' strongest Bragg peak is over half a perfect crystal's. Glassy ones have 0.15 to 0.4 of it, and some lie between.", "The hybrid's gaps of these glasses can miss those of real films by about 2 eV either way. Silica's is 9.9 eV against a measured 8.9 (Afanas'ev and Stesmans, 2000)."], "quench_ps": 14.1, "partly_crystallised": false, "density_g_cm3": 5.704, "optical_permittivity_zz": 3.037, "gap_ev": {"r2scan": 4.103, "hse06": 5.211, "dielectric_dependent_pbe0": 6.714, "dielectric_dependent_pbe0_with_vibrations": 6.551}, "cations": {"Al": {"anions_around": 4.214, "median_bond_angstrom": 1.78}, "Lu": {"anions_around": 6.444, "median_bond_angstrom": 2.241}}, "largest_force_left_ev_angstrom": 0.023, "structure_from_learned_potential": {"lattice_angstrom": [[11.334, 0.0, 0.0], [0.0, 11.334, 0.0], [0.0, 0.0, 11.334]], "sites_fractional": [["O", 0.3179, 0.7256, 0.4529], ["O", 0.884, 0.0263, 0.7797], ["O", 0.5025, 0.8739, 0.5123], ["O", 0.2124, 0.1476, 0.1447], ["Al", 0.1629, 0.6063, 0.1563], ["Al", 0.7765, 0.3253, 0.9999], ["Al", 0.8719, 0.5581, 0.0958], ["Al", 0.6627, 0.0727, 0.5505], ["O", 0.9287, 0.8624, 0.6171], ["Lu", 0.6818, 0.6988, 0.3146], ["O", 0.0335, 0.7762, 0.9164], ["Al", 0.0472, 0.3588, 0.8935], ["Lu", 0.205, 0.9852, 0.5538], ["O", 0.1755, 0.662, 0.2993], ["Al", 0.7882, 0.8056, 0.5772], ["Lu", 0.0849, 0.0037, 0.1355], ["Al", 0.5495, 0.5041, 0.942], ["O", 0.1705, 0.4705, 0.5896], ["O", 0.2368, 0.4736, 0.1332], ["Al", 0.5483, 0.1896, 0.3325], ["O", 0.0009, 0.2736, 0.5361], ["Al", 0.7337, 0.3878, 0.264], ["O", 0.7475, 0.9318, 0.1268], ["Al", 0.3455, 0.5343, 0.0368], ["O", 0.4351, 0.2297, 0.4296], ["O", 0.5775, 0.6625, 0.4677], ["Al", 0.1089, 0.2207, 0.6337], ["Lu", 0.2662, 0.5442, 0.4421], ["O", 0.4157, 0.9056, 0.054], ["O", 0.7427, 0.6989, 0.6809], ["O", 0.9416, 0.9814, 0.0087], ["O", 0.0973, 0.8479, 0.4424], ["O", 0.7258, 0.8375, 0.9049], ["Al", 0.0261, 0.5258, 0.6029], ["O", 0.7701, 0.1592, 0.6203], ["O", 0.2778, 0.8451, 0.8916], ["O", 0.4189, 0.3342, 0.683], ["O", 0.9384, 0.1126, 0.2047], ["O", 0.3928, 0.4825, 0.9002], ["Al", 0.4073, 0.2145, 0.5836], ["Lu", 0.8188, 0.5585, 0.7787], ["Lu", 0.2869, 0.1503, 0.3185], ["O", 0.3317, 0.9656, 0.6953], ["Lu", 0.046, 0.9503, 0.8315], ["O", 0.6063, 0.5166, 0.7825], ["O", 0.5548, 0.8026, 0.2356], ["O", 0.7556, 0.1788, 0.0425], ["O", 0.6239, 0.4109, 0.5495], ["Lu", 0.5934, 0.7313, 0.7925], ["O", 0.7159, 0.9411, 0.6134], ["Lu", 0.8095, 0.3245, 0.5482], ["Al", 0.5553, 0.5105, 0.4459], ["Lu", 0.5917, 0.851, 0.0561], ["O", 0.3723, 0.1802, 0.946], ["O", 0.3686, 0.299, 0.1809], ["O", 0.0623, 0.069, 0.6515], ["O", 0.4826, 0.5044, 0.1044], ["O", 0.0132, 0.5855, 0.1526], ["Al", 0.2259, 0.1721, 0.9893], ["Al", 0.451, 0.7195, 0.5364], ["O", 0.8245, 0.3165, 0.3622], ["Lu", 0.2623, 0.4545, 0.7587], ["O", 0.1007, 0.5031, 0.8841], ["Al", 0.8988, 0.0317, 0.6212], ["O", 0.268, 0.6684, 0.0557], ["O", 0.6642, 0.5095, 0.3256], ["O", 0.2529, 0.1782, 0.5688], ["O", 0.5754, 0.0465, 0.9639], ["Lu", 0.9697, 0.7022, 0.3179], ["O", 0.2123, 0.8605, 0.1792], ["O", 0.9782, 0.8737, 0.2461], ["O", 0.6332, 0.0818, 0.4006], ["Al", 0.2314, 0.8141, 0.3407], ["Al", 0.834, 0.0585, 0.1035], ["O", 0.8933, 0.4583, 0.6402], ["O", 0.4286, 0.7533, 0.6884], ["Al", 0.5238, 0.4485, 0.665], ["O", 0.1377, 0.2999, 0.0097], ["O", 0.1533, 0.8351, 0.6724], ["O", 0.3129, 0.9543, 0.3789], ["O", 0.5629, 0.6652, 0.9622], ["Al", 0.0905, 0.6521, 0.8407], ["Al", 0.2858, 0.7886, 0.7478], ["Lu", 0.3986, 0.0002, 0.8891], ["Al", 0.9977, 0.9603, 0.3747], ["Al", 0.2889, 0.8219, 0.0464], ["Al", 0.4654, 0.4107, 0.2245], ["O", 0.4269, 0.479, 0.3563], ["O", 0.8489, 0.6116, 0.9549], ["O", 0.596, 0.3086, 0.2405], ["Lu", 0.7077, 0.0066, 0.831], ["Al", 0.4764, 0.9432, 0.6461], ["O", 0.0013, 0.6441, 0.7098], ["O", 0.1539, 0.3105, 0.303], ["Al", 0.2093, 0.3218, 0.1581], ["O", 0.8162, 0.6765, 0.1831], ["O", 0.8918, 0.3611, 0.9028], ["O", 0.1148, 0.0658, 0.36], ["O", 0.8155, 0.7601, 0.4294], ["O", 0.9044, 0.0431, 0.4617], ["Al", 0.0434, 0.7627, 0.5875], ["Lu", 0.4984, 0.9412, 0.3365], ["O", 0.5172, 0.0985, 0.617], ["O", 0.0312, 0.6334, 0.4907], ["O", 0.4283, 0.5452, 0.578], ["Lu", 0.5291, 0.1996, 0.0557], ["O", 0.1254, 0.2983, 0.7691], ["O", 0.1652, 0.0423, 0.942], ["Lu", 0.993, 0.2191, 0.3533], ["Lu", 0.8689, 0.804, 0.0252], ["O", 0.808, 0.4188, 0.1293], ["O", 0.4767, 0.0991, 0.2289], ["O", 0.5442, 0.919, 0.7827], ["O", 0.2331, 0.644, 0.7753], ["O", 0.6267, 0.3657, 0.9719]]}, "structure_after_r2scan": {"lattice_angstrom": [[11.266, 0.142, 0.089], [0.142, 11.59, -0.041], [0.089, -0.041, 11.17]], "sites_fractional": [["O", 0.3185, 0.7321, 0.4528], ["O", 0.8832, 0.0281, 0.7824], ["O", 0.5056, 0.8786, 0.5128], ["O", 0.2163, 0.1475, 0.1407], ["Al", 0.162, 0.6035, 0.1586], ["Al", 0.7752, 0.3243, 0.9999], ["Al", 0.8712, 0.559, 0.0977], ["Al", 0.6722, 0.0783, 0.5475], ["O", 0.9308, 0.8663, 0.6207], ["Lu", 0.6794, 0.6933, 0.324], ["O", 0.0363, 0.7754, 0.9201], ["Al", 0.0456, 0.3571, 0.8915], ["Lu", 0.2119, 0.9835, 0.5546], ["O", 0.1782, 0.6662, 0.2986], ["Al", 0.7901, 0.8129, 0.582], ["Lu", 0.0893, 0.0072, 0.1355], ["Al", 0.5513, 0.5036, 0.9428], ["O", 0.1655, 0.4712, 0.5874], ["O", 0.2338, 0.4715, 0.1308], ["Al", 0.5517, 0.1908, 0.3294], ["O", 0.9989, 0.2677, 0.5383], ["Al", 0.7311, 0.389, 0.2651], ["O", 0.7455, 0.9381, 0.1247], ["Al", 0.3433, 0.5311, 0.0337], ["O", 0.4361, 0.2298, 0.4281], ["O", 0.569, 0.6561, 0.4763], ["Al", 0.1104, 0.2174, 0.6328], ["Lu", 0.2683, 0.5522, 0.4487], ["O", 0.4168, 0.8957, 0.0537], ["O", 0.7411, 0.706, 0.6812], ["O", 0.9441, 0.9796, 0.0087], ["O", 0.0989, 0.8514, 0.4418], ["O", 0.7276, 0.831, 0.9067], ["Al", 0.0237, 0.5343, 0.6017], ["O", 0.7757, 0.1616, 0.6203], ["O", 0.2783, 0.8414, 0.8915], ["O", 0.4188, 0.3274, 0.688], ["O", 0.9364, 0.1142, 0.2011], ["O", 0.395, 0.4836, 0.8943], ["Al", 0.4076, 0.2136, 0.5838], ["Lu", 0.8142, 0.5639, 0.7775], ["Lu", 0.2864, 0.1527, 0.3186], ["O", 0.3377, 0.9811, 0.6931], ["Lu", 0.0463, 0.9488, 0.8341], ["O", 0.6092, 0.5162, 0.7808], ["O", 0.5588, 0.803, 0.2424], ["O", 0.7514, 0.1814, 0.0451], ["O", 0.6221, 0.4069, 0.5512], ["Lu", 0.5869, 0.7288, 0.7917], ["O", 0.7134, 0.9466, 0.615], ["Lu", 0.8103, 0.327, 0.553], ["Al", 0.5467, 0.5074, 0.4523], ["Lu", 0.5944, 0.8468, 0.0592], ["O", 0.3721, 0.1776, 0.9406], ["O", 0.3696, 0.2997, 0.1773], ["O", 0.0655, 0.0692, 0.6528], ["O", 0.4799, 0.5027, 0.1029], ["O", 0.0114, 0.5851, 0.1598], ["Al", 0.2244, 0.1731, 0.9835], ["Al", 0.4502, 0.7363, 0.5338], ["O", 0.8235, 0.319, 0.3639], ["Lu", 0.2612, 0.4504, 0.7537], ["O", 0.0946, 0.4979, 0.8809], ["Al", 0.9039, 0.0391, 0.6236], ["O", 0.2664, 0.6646, 0.0556], ["O", 0.6605, 0.5088, 0.3295], ["O", 0.2535, 0.1765, 0.5614], ["O", 0.5721, 0.0424, 0.9628], ["Lu", 0.97, 0.7086, 0.3185], ["O", 0.2135, 0.8604, 0.1794], ["O", 0.977, 0.8751, 0.2438], ["O", 0.6383, 0.0842, 0.3968], ["Al", 0.2333, 0.8159, 0.3385], ["Al", 0.8321, 0.0601, 0.102], ["O", 0.8916, 0.4668, 0.6349], ["O", 0.4226, 0.7448, 0.6886], ["Al", 0.5209, 0.4416, 0.6711], ["O", 0.1359, 0.2999, 0.0094], ["O", 0.1608, 0.8336, 0.6718], ["O", 0.3159, 0.9552, 0.3772], ["O", 0.5665, 0.6613, 0.9637], ["Al", 0.0814, 0.6459, 0.8463], ["Al", 0.2815, 0.7717, 0.7537], ["Lu", 0.3935, 0.9966, 0.8899], ["Al", 0.999, 0.9606, 0.3735], ["Al", 0.2907, 0.814, 0.0467], ["Al", 0.4634, 0.4091, 0.2226], ["O", 0.4232, 0.4791, 0.3553], ["O", 0.86, 0.6118, 0.9539], ["O", 0.5965, 0.3099, 0.2401], ["Lu", 0.7068, 0.9956, 0.831], ["Al", 0.4839, 0.9576, 0.6444], ["O", 0.9976, 0.649, 0.7113], ["O", 0.15, 0.3052, 0.3009], ["Al", 0.2097, 0.3219, 0.1559], ["O", 0.8125, 0.679, 0.1835], ["O", 0.8905, 0.3557, 0.9], ["O", 0.1138, 0.0628, 0.3499], ["O", 0.8135, 0.7616, 0.4332], ["O", 0.9042, 0.0427, 0.4626], ["Al", 0.0469, 0.7669, 0.5894], ["Lu", 0.5028, 0.9483, 0.3335], ["O", 0.5243, 0.1041, 0.6152], ["O", 0.0362, 0.6413, 0.4911], ["O", 0.4188, 0.5288, 0.5831], ["Lu", 0.5291, 0.1982, 0.0501], ["O", 0.1298, 0.2953, 0.7676], ["O", 0.1692, 0.0432, 0.9381], ["Lu", 0.9908, 0.2164, 0.3517], ["Lu", 0.8726, 0.8051, 0.0308], ["O", 0.8062, 0.4226, 0.1285], ["O", 0.4804, 0.1024, 0.2249], ["O", 0.5419, 0.9127, 0.7805], ["O", 0.2261, 0.6363, 0.7798], ["O", 0.6262, 0.3653, 0.9691]]}, "run_times": ["r²SCAN and HSE06 on the channel's crystal in our DFT code (8 atoms): 64 s on 16 vCPUs (AMD EPYC).", "melt, quench and vibrations of the glass with PET-MAD, 6 runs (115 atoms): 1,601 to 2,385 s each on 4 vCPUs (AMD EPYC, Intel Xeon).", "r²SCAN relaxation of the glass in our DFT code, 6 runs (115 atoms): 140 to 464 s each on 16 vCPUs (AMD EPYC, Intel Xeon).", "levels of the glass in our DFT code, once with HSE06 and twice with dielectric-dependent PBE0, 6 runs (115 atoms): 364 to 655 s each on 16 vCPUs (AMD EPYC, Intel Xeon).", "melt and quench of the insulator on the channel with PET-MAD, 10 runs (270 atoms): 720 to 1,387 s each on 16 vCPUs (AMD EPYC, Intel Xeon).", "r²SCAN relaxation of the stack in our DFT code, 10 runs (270 atoms): 341 to 865 s each on 16 vCPUs (AMD EPYC, Intel Xeon)."]}